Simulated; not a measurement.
{"formula": "TlMnTiCl6", "space_group": "Cc", "property": "refractive index and optical absorption", "method": {"name": "r²SCAN+U+rVV10 by independent particles, moved to HSE06's gap, without excitons, local fields, phonons or spin–orbit coupling", "program": "dft", "known_error": "We have no test on magnets, and in our tests on 54 other crystals with direct gaps over 1.2 eV, it missed the refractive index measured below the gap by 3% on average."}, "notes": ["In a magnet one shift for all transitions is crude, and those within an ion's own shell, which colour many such crystals, are missing. If p, d or f levels of Tl form a band edge, spin–orbit coupling mixes them, which can brighten a weak or forbidden transition, though not one that parity forbids, and can shrink the spread between polarisations.", "The onsets share the error of HSE06's gap. In our tests on 44 magnetic insulators of 3d metals, HSE06 missed the measured gap, mostly an edge of absorption, by 0.7 eV on average, and was usually too wide.", "Coordinates of k are in the reciprocal axes of the conventional cell.", "The remaining notes are on the crystal's structure and ground state.", "The crystal's structure is within 0.1 Å of space group P-31c.", "In our tests on five chlorides and bromides, the gap in r²SCAN with a U was up to 1.5 eV too narrow.", "r²SCAN+U+rVV10 can choose the wrong magnetic order, or give one to a crystal that really has none.", "With a U, an order of the d orbitals can distort a crystal far more than it really does."], "caution": "Some of these results are doubtful; see the notes after them.", "structure": {"cell": {"a": 6.493, "b": 11.254, "c": 13.61, "beta": 90.1}, "sites": [["Tl", "4a", 0, 0.0005, 0], ["Mn", "4a", 0.0064, 0.3351, 0.75], ["Ti", "4a", 0.002, 0.3328, 0.25], ["Cl", "4a", 0.1247, 0.495, 0.144], ["Cl", "4a", 0.1813, 0.189, 0.1474], ["Cl", "4a", 0.1976, 0.1841, 0.6465], ["Cl", "4a", 0.3086, 0.3148, 0.3529], ["Cl", "4a", 0.3209, 0.3095, 0.856], ["Cl", "4a", 0.3756, 0.0068, 0.853]], "relaxed_in": "r²SCAN+U+rVV10 (U = 1.7 eV on Mn and 1.4 eV on Ti)", "starting_structure": "a calculated one from the Alexandria database"}, "values": {"refractive_index_at_long_wavelengths": 1.85, "electronic_permittivity": 3.44, "refractive_index_at_589_nm": 1.91, "refractive_index_at_589_nm_by_polarisation": {"along b": 1.9, "at 16° from a": 1.9, "at 16° from c": 1.92}, "birefringence_at_long_wavelengths": 0.015, "birefringence_at_589_nm": 0.019, "abbe_number": null, "onset_of_direct_absorption_at_1_per_μm_eV": 2.81, "onset_above_band_gap_eV": 0.17, "onset_of_direct_absorption_at_10_per_μm_eV": 4.62, "direct_absorption_at_589_nm_per_μm": 0, "efficiency_of_an_ideal_solar_cell_0.5_μm_thick_by_direct_absorption_percent": 4.9}, "ground_state": {"method": "r²SCAN+U+rVV10", "program": "dft", "energy_above_hull_meV_per_atom": 24, "magnetic_order": "ferromagnetic", "kind_of_order_is_decided_in_this_method": false}, "notes_on_the_results": {"notes": ["Every transition is moved up by 0.97 eV, which makes the least direct gap 2.63 eV, as in HSE06. That is also its band gap.", "The transition across r²SCAN+U+rVV10's least direct gap, at the zone-boundary point k = (0, 1, 0), is forbidden or nearly so: its Kane energy 2|p|²/m is under 0.01 eV. The first transition at that point whose mean Kane energy is 1 eV or more lies 3.01 eV higher.", "Some polarisation reaches 1 per μm at 2.77 eV, but from 2.99 to 3.25 eV none does, and only at 3.30 eV do they all. The first polarisation lies at 33° from c and the last at 15° from a, 71° apart. In between, the strongest absorption falls back to 0.00 per μm, at 3.13 eV.", "Up to 10 eV, the mean ε₂, smoothed by 0.1 eV, has peaks of 0.42 at 3.5 eV, 1.5 at 4.8 eV and 4.5 at 7.4 eV.", "The mean index rises by 0.0501 from 656 to 486 nm, for an Abbe number of 18.1, which doesn't count, since the crystal absorbs at or near those wavelengths.", "Sunlight (AM1.5G) offers 4.7 mA/cm² above the band gap of 2.63 eV, of which a film 500 nm thick on a mirror, with no reflection at its front, absorbs 2.3. With only the radiative loss of a perfect absorber with that gap, a film's efficiency would be 4.9%.", "A weaker band lies below the main absorption, and the onset at 1 per μm may be either's.", "The remaining notes are on the crystal's structure and ground state.", "The crystal's relaxation began in space group P-31c with 18 atoms in the primitive cell, and didn't keep that symmetry.", "The magnetic order is undecided, since the lowest states are too close to rank with confidence.", "The gap depends on the order: in r²SCAN+U+rVV10 and on the same k-points, another state, with opposed spins and no net moment, has a gap that is 0.07 eV wider."]}, "run_times": {"this_property": ["HSE06 single point with band energies (18 atoms, 24 k-points, bands at 5 k-points, spin-polarised): 2.1 min on 32 vCPUs (Intel Xeon).", "r²SCAN+U+rVV10 single point with independent-particle optics (18 atoms, 108 k-points, 197 bands, k·p interpolation between the k-points, spin-polarised): 5.6 min on 16 vCPUs (Intel Xeon).", "r²SCAN+U+rVV10 single point with independent-particle optics (18 atoms, 108 k-points, 1 k-point for the optics, 53 empty bands, spin-polarised): 2.6 min on 16 vCPUs (Intel Xeon).", "Together these used 3.3 vCPU-hours."]}}